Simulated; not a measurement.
{"formula": "GaVO4", "space_group": "Cmcm", "property": "shifts of the vibrations at Γ with pressure", "method": {"name": "harmonic modes at Γ, from force constants by perturbation theory in r²SCAN, in cells with 2% less and more volume, with the shape and atoms relaxed", "program": "The DFT code, with our own scripts for the modes and their slopes", "known_error": "In our tests on 14 insulators without moments, half of 62 measured slopes, all under 10 cm⁻¹ per GPa, were met within 0.4, and nine in ten within 1.1."}, "notes": ["A Grüneisen parameter is −d ln ν/d ln V, and a slope is that times the frequency over the bulk modulus, both at zero pressure and 0 K.", "In our tests, two codes' Grüneisen parameters differed by up to 0.15 for lines above 170 cm⁻¹, and mostly by up to 0.4 for those from 90 to 150, and none under 90 was compared. For a line near 90 cm⁻¹ that pressure softens fast, they were −5.9 and −4.4.", "Polar modes are taken at their transverse frequencies.", "The remaining notes are on the crystal's structure and ground state.", "In our tests on thirteen oxides of pentavalent V, the gap in r²SCAN was from 13% narrower than the measured one to 30% wider, and more often wider."], "values": {"highest_mode_slope_cm-1_per_GPa": 1.8, "highest_mode_gruneisen_parameter": 0.2, "least_gruneisen_parameter_of_modes_from_50_cm-1": -0.1, "modes": [{"frequency_cm-1": 158, "symmetry": "B1u", "allowed_in": "infrared", "gruneisen_parameter": -0.1, "slope_cm-1_per_GPa": -0.1, "kinetic_energy_and_motion": "Ga 77%, O 23%"}, {"frequency_cm-1": 161, "symmetry": "Au", "allowed_in": "neither Raman nor infrared", "gruneisen_parameter": 1.6, "slope_cm-1_per_GPa": 2.5, "kinetic_energy_and_motion": "Ga 98%"}, {"frequency_cm-1": 169, "symmetry": "B3g", "allowed_in": "Raman", "gruneisen_parameter": 0.6, "slope_cm-1_per_GPa": 0.9, "kinetic_energy_and_motion": "O 54%, V 46%; shifts VO₄ groups"}, {"frequency_cm-1": 184, "symmetry": "B1u", "allowed_in": "infrared", "gruneisen_parameter": 1.17, "slope_cm-1_per_GPa": 2.0, "kinetic_energy_and_motion": "Ga 56%, V 27%, O 16%"}, {"frequency_cm-1": 198, "symmetry": "B1g", "allowed_in": "Raman", "gruneisen_parameter": -0.03, "slope_cm-1_per_GPa": -0.1, "kinetic_energy_and_motion": "O 73%, V 27%"}, {"frequency_cm-1": 230, "symmetry": "B3u", "allowed_in": "infrared", "gruneisen_parameter": 0.29, "slope_cm-1_per_GPa": 0.6, "kinetic_energy_and_motion": "O 70%, Ga 27%"}, {"frequency_cm-1": 231, "symmetry": "Ag", "allowed_in": "Raman", "gruneisen_parameter": 0.68, "slope_cm-1_per_GPa": 1.5, "kinetic_energy_and_motion": "V 55%, O 45%; shifts VO₄ groups"}, {"frequency_cm-1": 234, "symmetry": "B1g", "allowed_in": "Raman", "gruneisen_parameter": 1.67, "slope_cm-1_per_GPa": 3.7, "kinetic_energy_and_motion": "O 74%, V 26%"}, {"frequency_cm-1": 240, "symmetry": "Au", "allowed_in": "neither Raman nor infrared", "gruneisen_parameter": 0.24, "slope_cm-1_per_GPa": 0.6, "kinetic_energy_and_motion": "O 100%"}, {"frequency_cm-1": 270, "symmetry": "B2u", "allowed_in": "infrared", "gruneisen_parameter": 0.88, "slope_cm-1_per_GPa": 2.2, "kinetic_energy_and_motion": "Ga 72%, O 21%"}, {"frequency_cm-1": 282, "symmetry": "B2g", "allowed_in": "Raman", "gruneisen_parameter": 1.99, "slope_cm-1_per_GPa": 5.3, "kinetic_energy_and_motion": "O 100%; turns VO₄ groups"}, {"frequency_cm-1": 315, "symmetry": "B3u", "allowed_in": "infrared", "gruneisen_parameter": 1.51, "slope_cm-1_per_GPa": 4.5, "kinetic_energy_and_motion": "O 70%, Ga 29%; stretches Ga–O"}, {"frequency_cm-1": 329, "symmetry": "B2u", "allowed_in": "infrared", "gruneisen_parameter": 0.46, "slope_cm-1_per_GPa": 1.4, "kinetic_energy_and_motion": "Ga 78%, V 17%"}, {"frequency_cm-1": 344, "symmetry": "B3u", "allowed_in": "infrared", "gruneisen_parameter": 0.39, "slope_cm-1_per_GPa": 1.2, "kinetic_energy_and_motion": "O 63%, V 31%; bends VO₄ groups"}, {"frequency_cm-1": 368, "symmetry": "B3g", "allowed_in": "Raman", "gruneisen_parameter": 1.04, "slope_cm-1_per_GPa": 3.6, "kinetic_energy_and_motion": "O 78%, V 22%; bends VO₄ groups"}, {"frequency_cm-1": 376, "symmetry": "B1u", "allowed_in": "infrared", "gruneisen_parameter": 1.54, "slope_cm-1_per_GPa": 5.4, "kinetic_energy_and_motion": "O 76%, Ga 20%; turns VO₄ groups"}, {"frequency_cm-1": 382, "symmetry": "Ag", "allowed_in": "Raman", "gruneisen_parameter": 0.27, "slope_cm-1_per_GPa": 0.9, "kinetic_energy_and_motion": "O 96%; bends VO₄ groups"}, {"frequency_cm-1": 389, "symmetry": "B2g", "allowed_in": "Raman", "gruneisen_parameter": 0.86, "slope_cm-1_per_GPa": 3.1, "kinetic_energy_and_motion": "O 100%; bends VO₄ groups"}, {"frequency_cm-1": 404, "symmetry": "B2u", "allowed_in": "infrared", "gruneisen_parameter": 0.05, "slope_cm-1_per_GPa": 0.2, "kinetic_energy_and_motion": "O 73%, V 21%; bends VO₄ groups"}, {"frequency_cm-1": 416, "symmetry": "Ag", "allowed_in": "Raman", "gruneisen_parameter": 0.17, "slope_cm-1_per_GPa": 0.7, "kinetic_energy_and_motion": "O 91%; bends VO₄ groups"}, {"frequency_cm-1": 418, "symmetry": "B1g", "allowed_in": "Raman", "gruneisen_parameter": 0.41, "slope_cm-1_per_GPa": 1.6, "kinetic_energy_and_motion": "O 91%; bends VO₄ groups"}, {"frequency_cm-1": 429, "symmetry": "B1u", "allowed_in": "infrared", "gruneisen_parameter": 1.17, "slope_cm-1_per_GPa": 4.7, "kinetic_energy_and_motion": "O 81%; bends VO₄ groups"}, {"frequency_cm-1": 444, "symmetry": "B2u", "allowed_in": "infrared", "gruneisen_parameter": 0.89, "slope_cm-1_per_GPa": 3.7, "kinetic_energy_and_motion": "O 93%; bends VO₄ groups"}, {"frequency_cm-1": 461, "symmetry": "B3g", "allowed_in": "Raman", "gruneisen_parameter": 1.54, "slope_cm-1_per_GPa": 6.6, "kinetic_energy_and_motion": "O 99%; stretches Ga–O"}, {"frequency_cm-1": 464, "symmetry": "Au", "allowed_in": "neither Raman nor infrared", "gruneisen_parameter": 1.72, "slope_cm-1_per_GPa": 7.5, "kinetic_energy_and_motion": "O 98%; stretches Ga–O"}, {"frequency_cm-1": 641, "symmetry": "B1g", "allowed_in": "Raman", "gruneisen_parameter": 1.14, "slope_cm-1_per_GPa": 6.9, "kinetic_energy_and_motion": "O 63%, V 37%; stretches V–O antisymmetrically"}, {"frequency_cm-1": 668, "symmetry": "B3u", "allowed_in": "infrared", "gruneisen_parameter": 1.04, "slope_cm-1_per_GPa": 6.5, "kinetic_energy_and_motion": "O 62%, V 37%; stretches V–O antisymmetrically"}, {"frequency_cm-1": 763, "symmetry": "Ag", "allowed_in": "Raman", "gruneisen_parameter": 0.88, "slope_cm-1_per_GPa": 6.3, "kinetic_energy_and_motion": "O 78%, V 22%; stretches V–O antisymmetrically"}, {"frequency_cm-1": 771, "symmetry": "B2u", "allowed_in": "infrared", "gruneisen_parameter": 0.86, "slope_cm-1_per_GPa": 6.2, "kinetic_energy_and_motion": "O 86%; stretches V–O"}, {"frequency_cm-1": 896, "symmetry": "B1u", "allowed_in": "infrared", "gruneisen_parameter": 0.29, "slope_cm-1_per_GPa": 2.5, "kinetic_energy_and_motion": "O 69%, V 30%; stretches V–O antisymmetrically"}, {"frequency_cm-1": 937, "symmetry": "B3g", "allowed_in": "Raman", "gruneisen_parameter": 0.32, "slope_cm-1_per_GPa": 2.8, "kinetic_energy_and_motion": "O 69%, V 31%; stretches V–O antisymmetrically"}, {"frequency_cm-1": 949, "symmetry": "Ag", "allowed_in": "Raman", "gruneisen_parameter": 0.25, "slope_cm-1_per_GPa": 2.2, "kinetic_energy_and_motion": "O 90%; stretches V–O"}, {"frequency_cm-1": 963, "symmetry": "B2u", "allowed_in": "infrared", "gruneisen_parameter": 0.2, "slope_cm-1_per_GPa": 1.8, "kinetic_energy_and_motion": "O 86%; stretches V–O"}], "bulk_modulus_GPa": 107, "percent_change_of_axes_for_1_percent_of_volume": {"a": 0.12, "b": 0.47, "c": 0.41}}, "structure": {"cell": {"a": 5.576, "b": 8.194, "c": 6.017}, "sites": [["Ga", "4a", 0, 0, 0], ["V", "4c", 0, 0.3579, 0.25], ["O", "8f", 0, 0.238, 0.0297], ["O", "8g", 0.2338, 0.9794, 0.25]], "relaxed_in": "r²SCAN", "starting_structure": "a calculated one from the Alexandria database"}, "ground_state": {"method": "r²SCAN", "program": "dft", "energy_above_hull_meV_per_atom": 0, "magnetic_order": "none"}, "notes_on_the_results": {"notes": ["A separate calculation of its harmonic spectrum, by frozen waves, found no imaginary mode at its own wavevectors."]}, "run_times": {"this_property": ["r²SCAN relaxation in a fixed cell, 8 runs (12 atoms, 288 k-points): from 6 s (1 step) to 12 s (6 steps) on 16 vCPUs (AMD EPYC), summing to 72 s.", "r²SCAN DFPT Γ-point phonons with their ground state, 3 runs (12 atoms, 60 k-points): 13 to 16 s each on 16 vCPUs (AMD EPYC), summing to 43 s.", "Together these used 31 vCPU-minutes."]}}